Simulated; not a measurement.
{"formula": "FrLiCdPo2", "space_group": "I-4m2", "property": "spin–orbit splittings at the band edges", "method": {"name": "r²SCAN with spin–orbit coupling", "program": "dft", "known_error": "In our tests on 11 semiconductors with no atom heavier than tellurium, r²SCAN's split-off energies were typically 5% under the measured ones (in Carrier and Wei, arXiv:cond-mat/0403409), while its gaps are usually too narrow, and its spin splittings have had only one test against measurement (Sakano et al., arXiv:1205.3005)."}, "notes": ["The bands, and so the gap, were made self-consistent with spin–orbit coupling, with no atom moved.", "The remaining notes are on the crystal's structure and ground state.", "Nearly all the compounds of Fr and Po from which the hull is built are copies of like elements' compounds, so a missing competing phase is likelier than usual.", "The ground state's two gaps alone don't show whether spin–orbit coupling has inverted the bands.", "Without spin–orbit coupling, the gap in r²SCAN+rVV10 of a compound of Pb, Bi or Po can be far wider than the real one, as it is in PbTe and Bi₂Te₃.", "With spin–orbit coupling a gap in r²SCAN+rVV10 is usually too narrow, unless the bands are inverted, so it needn't be nearer the real one than the gap without."], "caution": "Some of these results are doubtful; see the notes after them.", "values": {"r²SCAN_gap_without_the_coupling_eV": 1.14, "r²SCAN_gap_with_the_coupling_eV": 0.43, "valence_top_at": "Γ", "conduction_bottom_at": "Γ", "valence_spin_splitting_meV": 1, "valence_spin_splitting_coefficient_α_eV_Å": 0.11, "conduction_spin_splitting_meV": 2, "conduction_spin_splitting_coefficient_α_eV_Å": 0.36}, "structure": {"cell": {"a": 4.752, "c": 16.031}, "sites": [["Fr", "2a", 0, 0, 0], ["Li", "2c", 0, 0.5, 0.25], ["Cd", "2d", 0, 0.5, 0.75], ["Po", "4e", 0, 0, 0.3584]], "relaxed_in": "r²SCAN+rVV10", "starting_structure": "a guess, made by putting other elements into another crystal's structure, with its cell estimated from like compounds, by learned potentials and a fit to DFT's volumes"}, "ground_state": {"method": "r²SCAN+rVV10", "program": "dft", "energy_above_hull_meV_per_atom": 0, "magnetic_order": "none"}, "notes_on_the_results": {"notes": ["In so narrow a gap the coupling may have inverted the bands, which this calculation doesn't check.", "Without the coupling, the valence edge at Γ has three levels within 38 meV. With it, the second pair of levels there lies 31 meV lower than the first, and the third 1.59 eV lower. The closest fit to one threefold level has a split-off energy of 1.58 eV. That doesn't count as a value, since without the coupling another level lies 1.32 eV lower, and the coupling here may be strong enough to mingle the two.", "Without the coupling, the conduction edge isn't a threefold level that lies clear of the other bands, so it gets no split-off energy.", "Spins at the valence edge: the band's two branches lie within 1 meV of each other. Near Γ they part by 2αk, with a linear coefficient α of 0.11 eV Å across [0 0 1] and next to nothing along it. The spins turn the opposite way to k as k goes round the point, in Dresselhaus's pattern. Their component along any one axis makes up at most 50% of their squared length, with each direction of k weighted by its splitting squared. Rashba's pattern makes up 0% of the spins' squared length, with the same weights.", "Spins at the conduction edge: the band's two branches lie 1.8 meV apart. Near Γ they part by 2αk, with a linear coefficient α of 0.36 eV Å across [0 0 1] and next to nothing along it. The spins turn the opposite way to k as k goes round the point, in Dresselhaus's pattern. Their component along any one axis makes up at most 50% of their squared length, with each direction of k weighted by its splitting squared. Rashba's pattern makes up 0% of the spins' squared length, with the same weights."]}, "run_times": {"this_property": ["r²SCAN single point, 2 runs (5 atoms): 10 s (75 k-points) and 19 s (243 k-points) on 4 vCPUs (Intel Xeon).", "r²SCAN single point with band energies, 2 runs (5 atoms, 75 k-points): 11 s (bands at 3 k-points) and 23 s (bands at 38 k-points) on 4 vCPUs (Intel Xeon).", "r²SCAN+SOC single point with band energies (5 atoms, 75 k-points, with a search for the band edges over many further k-points): 88 s on 16 vCPUs (Intel Xeon).", "Together these used 28 vCPU-minutes."]}}